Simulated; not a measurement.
{"formula": "MgMoO4", "space_group": "P2/c", "property": "point defect", "of": {"defect": "C on O's site", "site": ["O", "4g", 0.2836, 0.3931, 0.0591]}, "method": {"name": "r²SCAN supercell at one k-point, searched from several starting structures in PBEsol, corrected for its size, and set against HSE06's band edges", "program": "VASP 6.6.1, with our DFT code for the band edges and the permittivity, and pydefect 0.10.1 for the correction", "known_error": "Twenty-four acceptors' levels were 0.26 eV from measured ones on average, and mostly too deep; formation energies were 0.5 eV off for Schottky and Frenkel pairs, nearly all in halides, and a like calculation of neutral oxygen vacancies was 0.8 eV off."}, "notes": ["The remaining notes are on the crystal's structure and ground state.", "The gap in r²SCAN is typically 20 to 30% too narrow, by our tests."], "caution": "Some of these results are doubtful; see the notes after them.", "structure": {"cell": {"a": 4.691, "b": 5.701, "c": 4.884, "beta": 89.98}, "sites": [["Mg", "2e", 0, 0.177, 0.25], ["Mo", "2f", 0.5, 0.6895, 0.25], ["O", "4g", 0.2438, 0.1217, 0.5975], ["O", "4g", 0.2836, 0.3931, 0.0591]], "relaxed_in": "r²SCAN", "starting_structure": "a calculated one from the Materials Cloud three-dimensional crystals database, as copied in the data set Massive Atomic Diversity"}, "values": {"host_band_gap_eV": 3.95, "stable_charges": [4, 3, 2, 1, 0], "further_charges_may_be_stable": true, "transition_levels": [{"charges": "+4/+3", "above_valence_band_eV": 2.09, "below_conduction_band_eV": 1.85}, {"charges": "+3/+2", "above_valence_band_eV": 2.79, "below_conduction_band_eV": 1.15}, {"charges": "+2/+1", "above_valence_band_eV": 2.81, "below_conduction_band_eV": 1.13}, {"charges": "+1/0", "above_valence_band_eV": 3.27, "below_conduction_band_eV": 0.68}], "formation_energy_with_fermi_level_at_valence_band_top_eV": {"+4": -5.51, "+3": -3.42, "+2": -0.62, "+1": 2.19, "0": 5.46}, "formation_energy_with_fermi_level_in_mid_gap_eV": null, "growth_for_these_energies": {"favours_the_defect": "most", "chemical_potentials_from_elements_at_0_K_eV": {"C": -0.2, "O": -2.27}, "in_equilibrium_with": ["solid MgCO₃ from the Materials Project", "solid Mg₂Mo₃O₈ from our own calculations"]}, "unpaired_electrons": {"+4": 0, "+3": 1, "+2": 0, "+1": 1, "0": 0}, "capture_of_a_carrier": {"charge_before": 3, "captures": "hole", "zero_phonon_line_eV": 2.09, "relaxation_energy_eV": 0.96, "mean_phonon_energy_meV": 72, "huang_rhys_factor": 13.3, "classical_barrier_to_nonradiative_capture_eV": 0.34, "emission_peak_if_radiative_eV": 1.14, "emission_width_at_300_K_eV": 0.66}}, "ground_state": {"method": "r²SCAN", "program": "our DFT code", "energy_above_hull_meV_per_atom": 6, "magnetic_order": "none"}, "notes_on_the_results": {"notes": ["Charges from +4 to −2 were calculated, in a supercell of 96 atoms whose images lie 11.0 Å apart. There, at one mean-value k-point, away from Γ, VASP relaxed 22 defect structures with PBEsol, and then, with r²SCAN, the best at each charge that the defect held. A relaxation stops, often at its first step in the second functional, once it is predicted to gain under 4 meV more in the first or 8 meV in the second, and that gain is counted. One that runs out of steps may have up to 50 meV left. The size correction (after Kumagai and Oba) uses a static permittivity of 11.3 to 19.8 by axis. Of two sites it is on the one that is lowest at a charge of −2, by 0.35 eV in PBEsol. Its other charges were started only there, and on another site its levels may differ.", "Aligned by the mean electrostatic potential, HSE06's valence-band top lies 0.74 eV below r²SCAN's, and its conduction-band bottom 0.29 eV above r²SCAN's, whose gap is 2.91 eV with the supercell's settings. Unless it is said below, a deep level stays put while those edges move, so its depth changes by that edge's shift.", "At a charge of −2, it has 2 Mo at 1.82 to 1.99 Å and 1 Mg at 2.15 Å, where O had 2 Mo at 1.88 to 2.18 Å and 1 Mg at 2.04 Å. At a charge of 0, it has 1 O at 1.40 Å and 2 Mo at 1.95 to 2.14 Å, where O had 2 Mo at 1.88 to 2.18 Å and 1 Mg at 2.04 Å (of which 1 Mg is now 2.34 Å away), and lies 0.9 Å off the site. At a charge of +1, with one unpaired electron and 73% of the atoms' spin on one Mo, it has 2 O at 1.39 to 1.45 Å and 1 Mo at 2.04 Å, where O had 2 Mo at 1.88 to 2.18 Å and 1 Mg at 2.04 Å (of which 1 Mg is now 3.28 Å away and 1 Mo is now 2.19 Å away), and lies 1.3 Å off the site. At a charge of +2, it has 1 O at 1.27 Å and 2 Mo at 2.05 Å, where O had 2 Mo at 1.88 to 2.18 Å and 1 Mg at 2.04 Å (of which 1 Mg is now 3.75 Å away), and lies 1.5 Å off the site. At a charge of +3, with one unpaired electron and 73% of the atoms' spin on one Mo, it has 2 O at 1.32 Å, where O had 2 Mo at 1.88 to 2.18 Å and 1 Mg at 2.04 Å (of which 1 Mg is now 2.42 Å away and 2 Mo are now 2.77 to 3.10 Å away), and lies 1.4 Å off the site, and one O atom has moved 0.8 Å towards the defect's site.", "At a charge of +3 the defect can capture a hole from the valence-band top, which frees 2.09 eV. The atoms then move, by 2.3 amu^½ Å in mass-weighted distance, and give 0.96 eV to phonons, so the emission peaks at 1.14 eV. Of that relaxation, 0.32 eV is the correction for the cell's size, mostly for the ions' polarisation beyond it. The motion and its forces are only those within the cell. By the forces that set off that motion, the phonons' mean energy is 72 meV, and so the Huang–Rhys factor is 13. That makes the band 0.62 eV wide at half its height in the cold, and 0.66 eV at 300 K. The two states' parabolas cross 0.34 eV up, which is the classical barrier to capture without light. Any error in HSE06's gap passes into these energies. Stiff modes rule the phonons' mean energy, so the Huang–Rhys factor is a lower bound. The hole is taken from its band's edge, though by this method it first traps itself in this crystal, by 0.63 eV, which would lower the zero-phonon line by as much. In our tests in GaN, this method's emission peaks were 0.15 to 0.9 eV too low.", "At a charge of −2, but for the move of the conduction-band bottom to HSE06's, electrons are bound hardly more deeply than in the perfect crystal, if at all, and may lie on the host. So that charge isn't counted. Whether a charge more negative than 0 is stable isn't known, since that turns on an energy that this method can't give.", "These numbers aren't settled, and are only for information. With the Fermi level at the valence-band top, the formation energy came out at 9.04 eV at a charge of −1 and 12.04 eV at −2. Counted from the valence-band top, the runs put the level (0/−2) at 3.29 eV. In mid-gap the formation energy came out at 2.38 eV.", "O₂ is taken as no richer than at 1000 K and 1 bar, and all else is at 0 K. With the Fermi level less than 1.38 eV above the valence-band top its energy is below zero, so it would form until it had pushed the Fermi level back.", "The size correction reaches 1.9 eV, so the energy at a charge of +4 is less sure. The charge +2 is stable by only 0.01 eV, which is within this method's error, so it may not be stable at all. Its structure at a charge of +4 isn't described here, and may differ by bonds that are broken or made. No charge more positive than +4 was calculated, though it may reach one, so a level may be missing, and the formation energy too high. Only the nearest neighbours are listed, so longer bonds may be left out. In such a compound of Mo, HSE06's gap may be too wide as well as too narrow, and the levels' depths err with it. The edges' error also passes into the formation energies of charged states, and of those with a shallow or localised carrier.", "The remaining notes are on the crystal's structure and ground state.", "The crystal lies 6 meV per atom above another structure of this formula, a measured one (COD 2300504) in space group C2/m."]}, "run_times": {"this_property": ["Our DFT code, r²SCAN single point (12 atoms, 72 k-points): 7 s on 4 vCPUs (AMD EPYC).", "Our DFT code, HSE06 single point with band energies (12 atoms, 72 k-points, bands at 5 k-points): 58 s on 16 vCPUs (AMD EPYC).", "Our DFT code, r²SCAN single point with band energies (12 atoms, 160 k-points, bands at 4 k-points): 10 s on 4 vCPUs (AMD EPYC).", "Our DFT code, r²SCAN DFPT Γ-point phonons, permittivity and Born charges with their ground state (12 atoms, 108 k-points, further k-points of its own for the field's response): 21 s on 16 vCPUs (Intel Xeon).", "pydefect, finite-size charge corrections, 27 runs: 2 to 3 s each on 4 vCPUs, summing to 63 s.", "Its runs, timed or not, include those on the perfect crystal, and any on an element, but not those behind its hull of competing phases."]}}